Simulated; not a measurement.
{"formula": "YCu2Ge2", "space_group": "I4/mmm", "property": "electric field gradients and quadrupole couplings", "method": {"name": "r²SCAN", "program": "dft", "known_error": "In our tests on 74 crystals, 83 quadrupole couplings of various elements lay typically 10% from the measured ones, and within 25% four times in five, though small ones can be far off."}, "notes": ["The gradients are for atoms at rest. Vzz is the tensor's principal value of largest size. A coupling is the size of eQVzz/h, for the isotope's tabulated quadrupole moment Q (Stone, IAEA, INDC(NDS)-0833, 2021)."], "caution": "Some of these results are doubtful; see the notes after them.", "structure": {"cell": {"a": 4.033, "c": 10.257}, "sites": [["Y", "2a", 0, 0, 0], ["Cu", "4d", 0, 0.5, 0.25], ["Ge", "4e", 0, 0, 0.3805]], "relaxed_in": "r²SCAN", "starting_structure": "a calculated one from the Materials Project"}, "values": {"sites": {"Y": {"Vzz_1e21_V_per_m2": 1.36, "asymmetry": 0.0}, "Cu": {"Vzz_1e21_V_per_m2": -0.88, "asymmetry": 0.0, "Vzz_axis": "along c", "isotope": "63Cu", "quadrupole_coupling_size_MHz": 4.69, "highest_NQR_line_MHz": 2.34}, "Ge": {"Vzz_1e21_V_per_m2": 5.63, "asymmetry": 0.0, "isotope": "73Ge", "quadrupole_coupling_size_MHz": 26.7, "highest_NQR_line_MHz": 4.45}}}, "ground_state": {"method": "r²SCAN", "program": "dft", "energy_above_hull_meV_per_atom": 0, "magnetic_order": "none"}, "notes_on_the_results": {"notes": ["By Löwdin's projections, Cu's d orbitals hold 9.71 electrons, and dxy + dx²−y² − (dxz + dyz)/2 − dz² is +0.02, with z along the axis of Vzz. These counts move charge from anions to cations, so they compare only between sites with like neighbours, and to about 0.03 electron. A positive imbalance makes Vzz more positive, but uneven p orbitals, which aren't counted, often outweigh it.", "At Y and Ge, a coarser mesh of k-points may change the gradient by up to a quarter, or by 0.04 × 10²¹ V/m² where it is small."]}, "run_times": {"this_property": ["r²SCAN single point with electric field gradients, 2 runs (5 atoms): 12 s (2,304 k-points) and 21 s (4,800 k-points) on 4 vCPUs (AMD EPYC).", "r²SCAN single point (5 atoms, 1,125 k-points): 14 s on 4 vCPUs (AMD EPYC).", "Together these used 3.1 vCPU-minutes."]}}